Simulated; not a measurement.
{"series": "CH3C(CH2)(CH3)N* → CH3C(CH3)N* + CH2*, on the clean faces of conductors", "what_changes": "the face", "about": "These values are gathered from the members' own records, and the series may have further members that aren't given here. A pair of members is compared in the methods that have both. The methods disagree on it if two put it in opposite orders, each by more than any stated margin, and it's otherwise too close to tell if one is within that margin. Signs are counted likewise. A percentage is null where the mean size is within the margin. Agreement between methods doesn't show that they're right.", "quantities": [{"quantity": "the reaction's energy, in eV", "methods_and_checks": ["Plane-wave PAW DFT. rev-vdW-DF2 made the structures and vibrations, from starts that learned potentials proposed, and r²SCAN+rVV10, optB88-vdW and RPBE are single points on those structures. optB88-vdW is close kin to rev-vdW-DF2, so their agreement shows little, and RPBE has no dispersion, so it binds large fragments too weakly. A star marks what is adsorbed. Each fragment is alone in its cell on a clean face, where a film that grows is crowded and rough. Energies are electronic, with no zero-point energy unless they say so. Against 9 binding energies of H, O and small molecules on Ru, Rh and Ir, derived from measurements, the mean absolute error was 0.33 eV (29% of the mean size) in rev-vdW-DF2, 0.49 (43%) in r²SCAN+rVV10, 0.33 (29%) in optB88-vdW and 0.29 (25%) in RPBE. In rev-vdW-DF2, all of them were too strong. RPBE's error is mostly that of NH₃ and two alkanes, which it binds too weakly or not at all. In rev-vdW-DF2, 7 differences between them of over 0.2 eV (0.61 on average) were 25% off, and 100% had the right sign. So rev-vdW-DF2 missed our pass mark (0.2 eV and 25%, with differences under 50% off and 85% right in sign). Trends between faces are barely tested. No measured case had a halogen, a precursor or a large ligand, or was on Mo or a compound."], "members": [{"member": "Al₃Ta(110)", "rev-vdW-DF2": 0.12, "r²SCAN+rVV10": 0.09, "optB88-vdW": 0.07, "RPBE": -0.4}, {"member": "Mo(110)", "rev-vdW-DF2": -0.21, "r²SCAN+rVV10": -0.28, "optB88-vdW": -0.18, "RPBE": -0.23}, {"member": "Mo(111)", "rev-vdW-DF2": -0.1, "r²SCAN+rVV10": -0.06, "optB88-vdW": -0.12, "RPBE": -0.25}, {"member": "Mo(321)", "rev-vdW-DF2": 0.22, "r²SCAN+rVV10": 0.16, "optB88-vdW": 0.27, "RPBE": 0.05}, {"member": "Mo₃Si(110)", "rev-vdW-DF2": 0.57, "r²SCAN+rVV10": 0.58, "optB88-vdW": 0.52, "RPBE": 0.31}, {"member": "TaSi₂(10-12)", "note": "CH2* moves an atom of the slab by 0.92 Å, so it doesn't simply lie on the face as that was cut.", "rev-vdW-DF2": 0.4, "r²SCAN+rVV10": 0.41, "optB88-vdW": 0.39, "RPBE": 0.13}, {"member": "W(110)", "rev-vdW-DF2": -0.38, "r²SCAN+rVV10": -0.45, "optB88-vdW": -0.34, "RPBE": -0.37}], "agreement": {"margin": 0.05, "all methods but RPBE": {"on_each_member's_sign": {"agree": 7, "disagree": 0}, "on_each_pair's_order": {"agree": 21, "disagree": 0}}, "all methods": {"on_each_member's_sign": {"agree": 5, "disagree": 1, "too_close_to_tell": 1}, "on_each_pair's_order": {"agree": 17, "disagree": 2, "too_close_to_tell": 2}}, "r²SCAN+rVV10 against rev-vdW-DF2": {"on_each_member's_sign": {"agree": 7, "disagree": 0}, "on_each_pair's_order": {"agree": 21, "disagree": 0}, "mean_difference": -0.0243, "mean_absolute_difference_as_percent_of_the_mean_size": 14.5, "mean_absolute_difference_in_changes_between_members_as_percent_of_their_mean_size": 12.8}, "optB88-vdW against rev-vdW-DF2": {"on_each_member's_sign": {"agree": 7, "disagree": 0}, "on_each_pair's_order": {"agree": 21, "disagree": 0}, "mean_difference": -0.00143, "mean_absolute_difference_as_percent_of_the_mean_size": 12.5, "mean_absolute_difference_in_changes_between_members_as_percent_of_their_mean_size": 12.1}, "RPBE against rev-vdW-DF2": {"on_each_member's_sign": {"agree": 5, "disagree": 1, "too_close_to_tell": 1}, "on_each_pair's_order": {"agree": 17, "disagree": 2, "too_close_to_tell": 2}, "mean_difference": -0.197, "mean_absolute_difference_as_percent_of_the_mean_size": 70.0, "mean_absolute_difference_in_changes_between_members_as_percent_of_their_mean_size": 50.1}}}, {"quantity": "the barrier, as the rise from the reactants to the highest of them, the top and the products, in eV", "methods_and_checks": ["Plane-wave PAW DFT. rev-vdW-DF2 made the structures and vibrations, from starts that learned potentials proposed, and r²SCAN+rVV10, optB88-vdW and RPBE are single points on those structures. optB88-vdW is close kin to rev-vdW-DF2, so their agreement shows little, and RPBE has no dispersion, so it binds large fragments too weakly. A star marks what is adsorbed. Each fragment is alone in its cell on a clean face, where a film that grows is crowded and rough. Energies are electronic, with no zero-point energy unless they say so. Against 15 barriers of small molecules on Ru, Rh, Ir and NiAl, derived from measurements (three are those of functionals that match molecular beams, one of them RPBE), the mean absolute error was 0.41 eV (46% of the mean size) in rev-vdW-DF2, 0.50 (55%) in r²SCAN+rVV10, 0.35 (39%) in optB88-vdW and 0.16 (18%) in RPBE. On average rev-vdW-DF2 put the 7 from the gas 0.56 eV (77%) too low, the 5 splittings on the surface 0.29 eV (31%) too low and the 3 recombinations 0.28 eV (22%) too high. In rev-vdW-DF2, 29 differences between them of over 0.2 eV (0.87 on average) were 58% off, and 86% had the right sign. So rev-vdW-DF2 missed our pass mark (0.2 eV and 25%, with differences under 50% off and 85% right in sign). RPBE met it. Trends between faces are barely tested. No measured case had a halogen, a precursor or a large ligand, or was on Mo or a silicide."], "members": [{"member": "Al₃Ta(110)", "rev-vdW-DF2": 0.94, "r²SCAN+rVV10": 0.86, "optB88-vdW": 0.94, "RPBE": 0.93}, {"member": "Mo(110)", "rev-vdW-DF2": 0.54, "r²SCAN+rVV10": 0.55, "optB88-vdW": 0.57, "RPBE": 0.59}, {"member": "Mo(111)", "rev-vdW-DF2": 0.73, "r²SCAN+rVV10": 0.75, "optB88-vdW": 0.7, "RPBE": 0.56}, {"member": "Mo(321)", "rev-vdW-DF2": 0.84, "r²SCAN+rVV10": 0.8, "optB88-vdW": 0.92, "RPBE": 0.67}, {"member": "Mo₃Si(110)", "rev-vdW-DF2": 1.33, "r²SCAN+rVV10": 1.38, "optB88-vdW": 1.34, "RPBE": 1.41}, {"member": "TaSi₂(10-12)", "note": "CH2* moves an atom of the slab by 0.92 Å, so it doesn't simply lie on the face as that was cut. ", "rev-vdW-DF2": 1.38, "r²SCAN+rVV10": 1.43, "optB88-vdW": 1.4, "RPBE": 1.24}, {"member": "W(110)", "rev-vdW-DF2": 0.55, "r²SCAN+rVV10": 0.53, "optB88-vdW": 0.59, "RPBE": 0.59}], "agreement": {"margin": 0.05, "all methods but RPBE": {"on_each_member's_sign": {"agree": 7, "disagree": 0}, "on_each_pair's_order": {"agree": 17, "disagree": 0, "too_close_to_tell": 4}}, "all methods": {"on_each_member's_sign": {"agree": 7, "disagree": 0}, "on_each_pair's_order": {"agree": 15, "disagree": 1, "too_close_to_tell": 5}}, "r²SCAN+rVV10 against rev-vdW-DF2": {"on_each_member's_sign": {"agree": 7, "disagree": 0}, "on_each_pair's_order": {"agree": 18, "disagree": 0, "too_close_to_tell": 3}, "mean_difference": -0.00143, "mean_absolute_difference_as_percent_of_the_mean_size": 4.3, "mean_absolute_difference_in_changes_between_members_as_percent_of_their_mean_size": 14.2}, "optB88-vdW against rev-vdW-DF2": {"on_each_member's_sign": {"agree": 7, "disagree": 0}, "on_each_pair's_order": {"agree": 18, "disagree": 0, "too_close_to_tell": 3}, "mean_difference": 0.0214, "mean_absolute_difference_as_percent_of_the_mean_size": 3.3, "mean_absolute_difference_in_changes_between_members_as_percent_of_their_mean_size": 10.0}, "RPBE against rev-vdW-DF2": {"on_each_member's_sign": {"agree": 7, "disagree": 0}, "on_each_pair's_order": {"agree": 17, "disagree": 0, "too_close_to_tell": 4}, "mean_difference": -0.0457, "mean_absolute_difference_as_percent_of_the_mean_size": 10.5, "mean_absolute_difference_in_changes_between_members_as_percent_of_their_mean_size": 31.9}}}]}